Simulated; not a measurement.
{"formula": "Na2Ti2Sb2O", "space_group": "I4/mmm", "property": "sound speeds, the Debye temperature, and rough estimates of the thermal conductivity", "method": {"name": "Christoffel's equation for sound, starting from the crystal as relaxed in optB86b-vdW", "program": "VASP 6.6.1", "in_general": "The elastic constants, from strained cells in the ground state's own method, give the speeds and the Debye temperature. Cahill's model gives the conductivity of a glass, and Slack's formula a rough one for the crystal, with no scattering calculated and the anharmonicity guessed from Poisson's ratio. In our test on 51 measured crystals, with r²SCAN's elastic constants, Slack's was typically off by a factor of 2.6, either way. The ground state's own program gives the stresses. Our own scripts fit the elastic constants to them, and apply the published formulas."}, "caution": "Some of these results are doubtful; see the notes after them.", "structure": {"cell": {"a": 4.117, "c": 16.633}, "sites": [["Na", "4e", 0, 0, 0.1832], ["Ti", "4c", 0, 0.5, 0], ["Sb", "4e", 0, 0, 0.3784], ["O", "2a", 0, 0, 0]], "relaxed_in": "optB86b-vdW", "starting_structure": "a measured one from the Crystallography Open Database"}, "values": {"longitudinal_sound_speed_of_a_polycrystal_in_km/s": null, "shear_sound_speed_of_a_polycrystal_in_km/s": null, "Debye_mean_of_the_sound_speeds_in_km/s": null, "highest_sound_speed_in_any_direction_in_km/s": null, "lowest_sound_speed_in_any_direction_in_km/s": null, "acoustic_impedance_of_a_polycrystal_in_MRayl": null, "Debye_temperature_from_the_elastic_constants_in_K": null, "least_lattice_thermal_conductivity_at_300_K_by_Cahill's_model_in_W/(m_K)": null, "lattice_thermal_conductivity_at_300_K_by_Slack's_formula_in_W/(m_K)": null}, "notes_on_the_results": {"notes": ["Sound, from the elastic constants by VASP's optB86b-vdW: there are no speeds to give.", "Elastic constants in GPa (atoms relaxed under strains of about 2%, x along a and y in the plane of a and b): C₁₁ = 87.6, C₁₂ = 102, C₁₃ = 31.8, C₃₃ = 62.3, C₄₄ = 24.9, C₆₆ = 27.5.", "The crystal is mechanically unstable, and has no moduli: a strain in the proportions ε₁ = 1, ε₂ = −1 lowers its energy."]}, "run_times": {"this_calculation": ["The learned potential PET-OMat, finite-difference Hessian to precondition DFT's relaxation, 4 runs (7 atoms): 9 to 11 s each on 4 vCPUs (Intel Xeon), summing to 39 s.", "VASP, optB86b-vdW relaxation in a fixed cell for the elastic constants, 4 runs (7 atoms, 17×17×17 k-mesh): from 54 min (3 steps) to 2.0 h (4 steps) on 16 vCPUs (AMD EPYC), summing to 5.5 h.", "Together these used 88 vCPU-hours."]}}